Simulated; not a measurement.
{"formula": "YScAl2", "space_group": "P4/mmm", "property": "electric field gradients and quadrupole couplings", "method": {"name": "r²SCAN", "program": "dft", "known_error": "In our tests on 74 crystals, 83 quadrupole couplings of various elements lay typically 10% from the measured ones, and within 25% four times in five, though small ones can be far off."}, "notes": ["The gradients are for atoms at rest. Vzz is the tensor's principal value of largest size. A coupling is the size of eQVzz/h, for the isotope's tabulated quadrupole moment Q (Stone, IAEA, INDC(NDS)-0833, 2021)."], "caution": "Some of these results are doubtful; see the notes after them.", "values": {"sites": {"Y": {"Vzz_1e21_V_per_m2": -1.69, "asymmetry": 0.0}, "Sc": {"Vzz_1e21_V_per_m2": 0.52, "asymmetry": 0.0, "isotope": "45Sc", "quadrupole_coupling_size_MHz": 2.75, "highest_NQR_line_MHz": 0.589}, "Al": {"Vzz_1e21_V_per_m2": -0.13, "asymmetry": 0.0, "Vzz_axis": "along c (towards a neighbouring Al)", "isotope": "27Al", "quadrupole_coupling_size_MHz": 0.463, "highest_NQR_line_MHz": 0.139}}}, "structure": {"cell": {"a": 3.496, "c": 6.95}, "sites": [["Y", "1a", 0, 0, 0], ["Sc", "1b", 0, 0, 0.5], ["Al", "2h", 0.5, 0.5, 0.2749]], "relaxed_in": "r²SCAN", "starting_structure": "a calculated one from the Alexandria database"}, "ground_state": {"method": "r²SCAN", "program": "dft", "energy_above_hull_meV_per_atom": 35, "magnetic_order": "none"}, "notes_on_the_results": {"notes": ["By Löwdin's projections, Al's p orbital along the axis of Vzz holds 0.80 electrons, and the two across it 0.80 each on average. These counts move charge from anions to cations, so they compare only between sites with like neighbours, and to about 0.03 electron. In our tests an imbalance of under 0.2 electron followed the gradient poorly.", "At Y and Sc, a coarser mesh of k-points may change the gradient by up to a quarter, or by 0.04 × 10²¹ V/m² where it is small."]}, "run_times": {"this_property": ["r²SCAN single point with electric field gradients (4 atoms, 11,264 k-points): 6 s on 16 vCPUs (AMD EPYC).", "r²SCAN single point with electric field gradients (4 atoms, 4,624 k-points): 14 s on 4 vCPUs (AMD EPYC).", "r²SCAN single point (4 atoms, 2,560 k-points): 14 s on 4 vCPUs (AMD EPYC).", "Together these used 3.5 vCPU-minutes."]}}